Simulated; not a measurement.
{"formula": "Y3CuS2", "space_group": "Immm", "property": "magnetic ground state among collinear orders", "method": {"name": "r²SCAN", "program": "dft", "known_error": "On metals with no moment on V to Ni or in an f shell in our tests, it told rightly whether a magnet has a net moment or is an antiferromagnet in 4 of 7, gave moments to 7 of 18 that have no magnetic order, and made weak magnets' moments several times too large. Its competing phases and elements may have used any of our builds. Put on one zero, their energies agreed within 0.13 meV per atom in nine of ten, but about one magnetic run in fifty ended in another state."}, "notes": ["The moments are spins alone, and a site's is that within a sphere whose radius is about 0.4 of its atom's shortest bond.", "A label such as Y1 counts that element's sites, in the structure's order.", "This is the lowest state found from two collinear starts."], "caution": "Some of these results are doubtful; see the notes after them.", "structure": {"cell": {"a": 3.853, "b": 5.6, "c": 12.161}, "sites": [["Y", "2a", 0, 0, 0], ["Y", "4i", 0, 0, 0.331], ["Cu", "2d", 0.5, 0, 0.5], ["S", "4j", 0.5, 0, 0.1668]], "relaxed_in": "r²SCAN", "starting_structure": "a calculated one from the Alexandria database"}, "values": {"magnetic_order": "ferromagnetic", "kind_of_order_is_decided_in_this_method": false, "net_moment_μB_per_formula_unit": 0.34, "magnetisation_T": 0.03, "site_moments_μB": {"Y1": 0.05, "Cu": 0.03}, "spin_polarisation_at_fermi_level_percent": -16}, "ground_state": {"method": "r²SCAN", "program": "dft", "energy_above_hull_meV_per_atom": 62}, "notes_on_the_results": {"notes": ["The polarisation is averaged over about 0.1 eV, and is negative since it favours the minority spin.", "The magnetic order is undecided, since no order with opposed spins was tried. The values are for parallel spins. DFT often gives a metal weak moments that the real one lacks, so this one's may not be real."]}}